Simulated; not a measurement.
{"material": "P4₂/nmc ZrO₂(001) on Fm-3m TaC(100)", "what": "A dielectric film's permittivity, and the inverse capacitance of its ideal interface, calculated in r²SCAN+rVV10", "check_against_measurements": "The interface capacitance from this method failed its check against measurements, so it is only an ideal, abrupt interface's and shouldn't be taken for a real device's. On six measured capacitors it did worse than guessing, being about 60 m²/F too low for two of amorphous Al₂O₃, for which sapphire stood in, and from 7 too low to 9 too high for the others. The permittivities were far better than guessing, but also missed the bars that were set beforehand: the static one through a few crystals with soft modes, and the electronic one narrowly.", "cell": {"method": "Both lattices are from r²SCAN+rVV10 in VASP, and the electrode is strained to fit the film. This is the pair's smallest fit, whose faces needn't be those that would grow. The learned potential PET-MAD, with D3's dispersion, relaxed 32 placings and chose the endings and how the two lie. r²SCAN+rVV10 in our DFT code then relaxed the stack to 0.01 eV/Å, within any symmetry that it nearly had, and with the electrode's last 3 Å held where that potential left it. The DFT runs have no spin. It wasn't searched for unstable modes, and nothing tests whether the two would react.", "film": {"bulk_lattice_lengths_A": [3.596, 3.596, 5.201], "atoms": 108, "thickness_between_outer_atoms_A": 22.7, "plane_at_the_interface_before_relaxing": "4 O"}, "electrode": {"bulk_lattice_lengths_A": [4.455, 4.455, 4.455], "atoms": 50, "thickness_between_outer_atoms_A": 9.1, "plane_at_the_interface_before_relaxing": "5 Ta and 5 C", "strain_in_the_plane": "+2.1% and +2.1%"}, "shortest_distance_across": "2.08 Å, from the electrode's Ta to the film's O"}, "definitions": "The permittivity is along the film's normal. For a film of thickness t, 1/C per area is t/(ε ε₀) plus this one interface's inverse capacitance, and a capacitor's other interface adds its own. t counts from where the film would begin if all its atoms had the density of its middle, and each Å by which that plane is moved into the film adds 11.29/ε m²/F. A negative value only means that the film acts thinner than t. The added oxide thickness is the same quantity in Å of SiO₂. The electrode's imperfect screening is included. A small part of that, the Fermi level's rise within its bands, was worked out from its levels outside the program. Here t counts from 1.37 Å above the electrode's highest atom. Our DFT code's own output counts t from the input's dielectric_boundary, midway between the two sides, and lacks that small part, so it prints another value.", "with_relaxed_ions": {"method": "r²SCAN+rVV10, on 4×4 k-points with 0.15 eV of Gaussian smearing. A charged sheet over the film draws in 3×10¹² electrons per cm², and the values come from a straight line through the potential's change in the film. The ions relax in its field, at 0 K, with the film free along its normal and in shear but clamped in its plane. Constant forces cancel those that the first relaxation left.", "program": "Our DFT code (PAW, 500 eV)", "known_error": "The permittivity was a median of 4% from measurements at room temperature, on 39 crystals, but four of the five measured above 30 came out 18 to 110% too high. The inverse capacitance failed its check, and in trials on about 40 stacks a thicker film, a tighter relaxation or an electrode's finer k-mesh moved it by up to 0.8 m²/F, but for one that then fell into another structure.", "warnings": ["Some of these results are doubtful; see the notes after them."], "errors_from_the_lines_bend_and_any_leak_alone": {"permittivity": 1.0, "inverse_capacitance_m2_per_F": 0.5}, "static_permittivity": 18.5, "inverse_interface_capacitance_m2_per_F": -0.9, "added_oxide_thickness_A": -0.3, "notes_on_the_results": {"warnings": ["The gate stack's results may be inaccurate because the permittivity varies by 7.2% near the middle of the film. Use a thicker film of one material."]}}, "with_frozen_ions": {"method": "r²SCAN+rVV10, on 4×4 k-points with 0.15 eV of Gaussian smearing. A charged sheet over the film draws in 3×10¹² electrons per cm², and the values come from a straight line through the potential's change in the film. The ions are frozen.", "program": "Our DFT code (PAW, 500 eV)", "known_error": "The permittivity was 5% too high on average, against 36 measured crystals. This inverse capacitance wasn't compared with measurements. A k-mesh twice as fine moved it by up to 0.3 m²/F on ten electrodes. VASP repeated it within 0.5 on five of the six stacks that had a value in both codes.", "warnings": ["Some of these results are doubtful; see the notes after them."], "errors_from_the_lines_bend_and_any_leak_alone": {"permittivity": 0.07, "inverse_capacitance_m2_per_F": 0.4}, "electronic_permittivity": 4.75, "inverse_interface_capacitance_m2_per_F": -1.2, "added_oxide_thickness_A": -0.4, "notes_on_the_results": {"warnings": ["The gate stack's results may be inaccurate because the permittivity varies by 1.4% near the middle of the film. Use a thicker film of one material."]}}, "bulk_crystal": {"method": "The dielectric response of the film's bulk crystal in r²SCAN+rVV10, along the film's normal, at 0 K and in a fixed cell", "program": "our DFT code", "known_error": "Against measurements, the electronic value was 5% too high on average (41 crystals). The static one was a median of 5% off (43), but up to 60% too high where a mode is soft, and over three times too high in rutile.", "warnings": ["Some of these results are doubtful; see the notes after them."], "pressure_at_this_lattice_GPa": -0.3, "static_permittivity": 18.1, "electronic_permittivity": 4.73, "notes_on_the_results": {"warnings": ["The static dielectric tensor may be off by 0.1% because a polar mode is soft. Rerun with .accuracy('high') and without any SCF tolerance, then compare the two tensors."]}}, "structure": {"about": "As relaxed above. The first 108 atoms are the film's.", "cell_in_the_plane_A": [[7.192, 0.0], [0.0, 7.192]], "symbols": "O Zr O O Zr O O Zr O O Zr O O Zr O O Zr O O Zr O O Zr O O Zr O O Zr O O Zr O O Zr O O Zr O O Zr O O Zr O O Zr O O Zr O O Zr O O Zr O O Zr O O Zr O O Zr O O Zr O O Zr O O Zr O O Zr O O Zr O O Zr O O Zr O O Zr O O Zr O O Zr O O Zr O O Zr O O Zr O O Zr O Ta C Ta C Ta C Ta C Ta C Ta C Ta C Ta C Ta C Ta C Ta C Ta C Ta C Ta C Ta C Ta C Ta C Ta C Ta C Ta C Ta C Ta C Ta C Ta C Ta C", "positions_A": "1.77 0.03 39.53; 1.77 1.86 38.60; 7.16 1.55 37.69; 1.77 -0.28 36.88; 7.16 -0.02 35.93; 7.16 1.77 34.94; 1.77 -0.01 34.33; 1.77 1.79 33.31; -0.03 1.78 32.29; 1.77 -0.02 31.73; -0.03 -0.02 30.71; -0.03 1.78 29.68; 1.77 -0.02 29.14; 1.77 1.78 28.10; -0.03 1.77 27.07; 1.77 -0.02 26.56; -0.02 -0.02 25.50; -0.03 1.81 24.47; 1.74 -0.02 23.97; 1.80 1.77 22.93; -0.01 1.70 21.87; 1.90 0.02 21.44; 7.17 0.09 20.45; 0.13 1.80 19.29; 1.48 6.99 18.92; 0.86 1.18 17.40; 5.99 1.67 16.99; 1.77 3.62 39.53; 1.77 5.46 38.60; 7.16 5.15 37.69; 1.77 3.31 36.88; 7.16 3.58 35.93; 7.16 5.36 34.93; 1.77 3.58 34.32; 1.77 5.38 33.31; -0.03 5.38 32.29; 1.77 3.58 31.73; -0.03 3.58 30.71; -0.03 5.38 29.67; 1.77 3.58 29.13; 1.77 5.38 28.10; -0.03 5.39 27.05; 1.77 3.58 26.52; -0.04 3.60 25.50; -0.01 5.37 24.41; 1.79 3.60 23.90; 1.79 5.39 22.85; 7.15 5.51 21.74; 1.74 3.62 21.23; 7.11 3.47 20.32; 0.45 4.59 18.72; 1.91 3.04 17.12; 2.08 5.32 17.53; 0.29 6.30 16.89; 5.36 -0.48 39.54; 5.36 1.29 38.62; 3.56 1.55 37.69; 5.36 -0.12 36.89; 3.56 -0.02 35.93; 3.57 1.77 34.94; 5.36 -0.03 34.32; 5.36 1.77 33.32; 3.57 1.78 32.30; 5.37 -0.01 31.74; 3.57 -0.02 30.71; 3.57 1.78 29.68; 5.36 -0.02 29.15; 5.37 1.78 28.11; 3.57 1.79 27.08; 5.37 -0.02 26.57; 3.57 -0.03 25.54; 3.58 1.76 24.50; 5.41 -0.03 24.01; 5.34 1.76 22.97; 3.56 2.01 21.97; 5.22 0.14 21.44; 3.52 7.07 20.16; 3.47 1.77 19.31; 5.58 6.66 19.07; 4.08 2.31 17.31; 2.96 0.40 17.00; 5.36 3.12 39.54; 5.36 4.88 38.62; 3.56 5.15 37.69; 5.36 3.48 36.89; 3.56 3.58 35.93; 3.57 5.36 34.93; 5.36 3.57 34.32; 5.36 5.37 33.32; 3.57 5.38 32.29; 5.36 3.58 31.74; 3.57 3.58 30.71; 3.57 5.38 29.67; 5.37 3.58 29.15; 5.37 5.38 28.11; 3.57 5.37 27.06; 5.37 3.58 26.57; 3.58 3.60 25.50; 3.55 5.41 24.44; 5.33 3.61 24.03; 5.39 5.39 22.94; 3.62 5.31 21.85; 5.47 3.57 21.54; 3.72 3.54 20.46; 3.22 5.22 19.28; 5.28 3.60 18.98; 5.89 5.23 17.79; 4.13 4.51 16.94; 1.62 3.19 6.21; 0.90 1.03 6.00; 0.90 1.03 8.33; 5.93 1.75 8.26; 1.61 3.19 10.51; 0.90 1.03 10.51; 0.88 1.07 12.74; 1.63 3.18 12.72; 1.58 3.24 14.89; 0.91 1.05 14.98; 3.06 0.32 6.21; 2.34 5.35 6.00; 2.34 5.35 8.33; 0.18 6.07 8.26; 3.06 0.31 10.49; 2.33 5.35 10.52; 2.31 5.34 12.74; 3.05 0.31 12.70; 3.09 0.25 14.89; 2.32 5.35 15.02; 5.93 1.75 6.21; 5.22 6.79 6.00; 5.21 6.78 8.33; 3.05 0.31 8.26; 5.94 1.76 10.50; 5.21 6.78 10.50; 5.23 6.77 12.71; 5.93 1.74 12.69; 5.97 1.75 14.86; 5.20 6.77 14.96; 0.18 6.07 6.21; 6.65 3.91 6.00; 6.65 3.91 8.33; 4.49 4.63 8.26; 0.18 6.06 10.49; 6.65 3.91 10.52; 6.64 3.91 12.75; 0.19 6.07 12.68; 0.10 6.06 14.83; 6.66 3.92 15.06; 4.50 4.63 6.21; 3.78 2.47 6.00; 3.77 2.47 8.33; 1.62 3.19 8.26; 4.49 4.62 10.49; 3.77 2.47 10.52; 3.82 2.45 12.75; 4.47 4.63 12.69; 4.54 4.61 14.85; 3.80 2.44 14.97"}, "notes_on_the_results": {"warnings": ["At the interface, 1 O of the film's atoms lost at least half of their bonds within it."]}, "run_times": ["structure search with the learned potential PET-MAD and D3 (158 atoms): 606 s on 16 vCPUs (AMD EPYC).", "r²SCAN+rVV10 relaxation of the stack in our DFT code (158 atoms): 878 s on 32 vCPUs (AMD EPYC).", "r²SCAN+rVV10 gating of the stack with frozen ions in our DFT code (158 atoms): 630 s on 32 vCPUs (AMD EPYC).", "r²SCAN+rVV10 gating of the stack with relaxed ions in our DFT code (158 atoms): 5,478 s on 60 vCPUs (Intel Xeon).", "r²SCAN+rVV10 dielectric response of the bulk crystal in our DFT code (6 atoms): 16 s on 16 vCPUs (AMD EPYC)."]}